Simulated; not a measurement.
{"formula": "Y3AsSe6", "space_group": "Cmc2_1", "property": "band gap", "method": {"name": "HSE06, without phonons or spin–orbit coupling, but for the values that name the coupling", "program": "dft", "known_error": "In our tests on 150 semiconductors to which it gave 1 to 4 eV, HSE06 missed the measured gap by 0.3 eV on average, and was up to about 1 eV too narrow in ionic ones."}, "notes": ["HSE06's band edges were sought on its k-mesh, at points where the ground state's bands lie at or near their edges, and where its own levels pointed to a narrower gap. So a place that symmetry doesn't fix is usually taken from those bands, and is only rough.", "Coordinates of k are in the reciprocal axes of the conventional cell."], "values": {"band_gap_eV": 1.63, "gap_type": "indirect", "valence_top_at": "near k = (0.67, 0, 0.25)", "conduction_bottom_at": "zone-boundary point k = (0, 1, 0)", "least_direct_gap_eV": 1.69, "least_direct_gap_at": "zone-boundary point k = (0, 1, 0)", "band_gap_with_spin_orbit_eV": 1.6}, "structure": {"cell": {"a": 11, "b": 13.774, "c": 6.877}, "sites": [["Y", "4a", 0, 0.0953, 0], ["Y", "8b", 0.1812, 0.4008, 0.1063], ["As", "4a", 0, 0.3199, 0.6234], ["Se", "4a", 0, 0.266, 0.2613], ["Se", "4a", 0, 0.4881, 0.8652], ["Se", "8b", 0.1625, 0.2385, 0.8058], ["Se", "8b", 0.1654, 0.0334, 0.3002]], "relaxed_in": "r²SCAN+rVV10", "starting_structure": "a calculated one from the Alexandria database"}, "ground_state": {"method": "r²SCAN+rVV10", "program": "dft", "energy_above_hull_meV_per_atom": 70, "band_gap_eV": 1.23, "magnetic_order": "none"}, "notes_on_the_results": {"notes": ["At their nearest, the two edges' k-points lie 0.30 Å⁻¹ apart.", "The gap with spin–orbit coupling is HSE06's, less the 0.03 eV that the coupling takes from the gap in r²SCAN on this structure."]}, "run_times": {"this_property": ["HSE06 single point with band energies (20 atoms, 36 k-points, bands at 6 k-points): 70 s on 32 vCPUs (Intel Xeon).", "r²SCAN single point (20 atoms, 24 k-points): 33 s on 4 vCPUs (Intel Xeon).", "r²SCAN single point (20 atoms, 90 k-points): 36 s on 16 vCPUs (Intel Xeon).", "r²SCAN single point with band energies, 2 runs (20 atoms, 24 k-points): 34 s (bands at 30 k-points) and 60 s (bands at 48 k-points) on 16 vCPUs (Intel Xeon).", "r²SCAN single point with band energies (20 atoms, 24 k-points, bands at 11 k-points): 47 s on 4 vCPUs (Intel Xeon).", "r²SCAN+SOC single point with band energies (20 atoms, 24 k-points, with a search for the band edges over many further k-points): 5.6 min on 16 vCPUs (Intel Xeon).", "Together these used 2.8 vCPU-hours.", "Of these, the runs added for a study of the band edges with spin–orbit coupling (methods run: r²SCAN, r²SCAN+SOC) used 2.2 vCPU-hours.", "A calculation may also rest on runs that weren't added for it."]}}